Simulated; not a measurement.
{"formula": "CaMnOSe", "space_group": "Cmc2_1", "property": "orbital make-up of the electronic states", "method": {"name": "r²SCAN, with Löwdin's projections of the states", "program": "our DFT code", "known_error": "In our tests on 61 crystals, our DFT code and VASP agreed within 0.05 eV on a centre and 1 point on a share nine times in ten, but another choice of orbitals often changes a share by 10 to 60% of itself, and typically moves a centre by 0.1 eV, or by 0.3 for an early metal's d and 0.7 for a metal's p."}, "notes": ["Our DFT code projects the states on free atoms' orbitals, made orthogonal by Löwdin's method, and our own script averages over energy, so counts and shares are approximate.", "A shell's centre is the mean energy of the middle 80% of its filled states, over all its element's atoms, and its marks are the means around their 10% and 90% points. Its count includes its share of the bonds, so a formally empty shell has one too.", "What a shell has below the lowest energy that is counted, as in the 2s bands of N, O and F, is left out, so its count can be short.", "Energies are from the valence-band top, and states are counted down to −12 eV. A shell may have gaps between its marks, so its centre is a mean and needn't be a level. Weight in a distant band can pull a mark far out, and the centre too.", "The shares of the highest filled and the lowest empty state are means over any states that are degenerate with them. Those within 0.3 eV can differ, since a flatter band nearby can outweigh that state.", "The rest of the states lies in shells that aren't named, such as most elements' outer s, or in no orbital, as between the atoms. At the lowest empty state it is so large that the named shells are a poor description. Most metals' empty p shells aren't projected on, so their neighbours' counts and shares take in part of that weight.", "The empty d shell of Ca is projected on for the shares, and not for the counts.", "The d shell of Ca is wide enough to take in part of the neighbours' states, so its weight in the filled states can be too high.", "These states are calculated without spin–orbit coupling, which would split Se 4p.", "The remaining notes are on the crystal's structure and ground state.", "r²SCAN can choose the wrong magnetic order, or give one to a crystal that really has none."], "caution": "The crystal's structure or ground state is in some doubt; see the notes after the results.", "values": {"filled_shells": {"Mn 3d": {"electrons_per_atom": 5.3, "centre_eV": -2.14, "lower_mark_eV": -4.3, "upper_mark_eV": -0.4}, "O 2p": {"electrons_per_atom": 5.3, "centre_eV": -3.68, "lower_mark_eV": -4.8, "upper_mark_eV": -1.2}, "Se 4p": {"electrons_per_atom": 5.3, "centre_eV": -2.42, "lower_mark_eV": -3.9, "upper_mark_eV": -0.6}}, "shares_within_0.3_eV_of_the_valence_band_top_percent": {"Mn 3d": 48, "Se 4p": 28, "O 2p": 17, "Ca 3d": 3, "the rest": 4}, "shares_within_0.3_eV_of_the_conduction_band_bottom_percent": {"Mn 3d": 51, "Ca 3d": 26, "Se 4p": 3, "O 2p": 1, "the rest": 19}, "shares_of_the_highest_filled_state_percent": {"Mn 3d": 47, "Se 4p": 26, "O 2p": 20, "Ca 3d": 2, "the rest": 5}, "shares_of_the_lowest_empty_state_percent": {"Mn 3d": 11, "Ca 3d": 3, "Se 4p": 2, "O 2p": 2, "the rest": 82}}, "structure": {"cell": {"a": 3.882, "b": 13.528, "c": 5.949}, "sites": [["Ca", "4a", 0, 0.1629, 0], ["Mn", "4a", 0, 0.4504, 0.1204], ["O", "4a", 0, 0.4262, 0.4495], ["Se", "4a", 0, 0.162, 0.4951]], "relaxed_in": "r²SCAN", "starting_structure": "a calculated one from the Open Quantum Materials Database"}, "ground_state": {"method": "r²SCAN", "program": "our DFT code", "energy_above_hull_meV_per_atom": 0, "magnetic_order": "antiferromagnetic"}, "notes_on_the_results": {"notes": ["The remaining notes are on the crystal's structure and ground state.", "Without a U, the gap in r²SCAN of a compound with moments on an open d shell can be several times too narrow."]}, "run_times": {"this_property": ["Our DFT code, r²SCAN single point with density of states, 2 runs (16 atoms, 80 k-points, 640-point k-mesh for the density of states, spin-polarised): 1.8 min each on 16 vCPUs (AMD EPYC).", "Of these, the runs added for the analysis of the shells (methods run: r²SCAN) used 29 vCPU-minutes.", "Of these, the runs added for the analysis of the band edges (methods run: r²SCAN) used 29 vCPU-minutes.", "A calculation may also rest on runs that weren't added for it."]}}